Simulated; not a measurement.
{"formula": "InF3", "space_group": "R-3c", "property": "the gap and the moments in a hybrid functional", "method": {"name": "a hybrid functional, starting from the crystal as relaxed in r²SCAN", "program": "dft", "settings": {"hybrid": "r2SCAN0"}, "run_in": "r²SCAN0", "as_run": ["The DFT code calculated the crystal as relaxed in r²SCAN, with no atom moved, in r²SCAN0, which has 25% exact exchange at every range, with the rest of exchange and correlation from r²SCAN."], "in_general": "Bands and any moments are made self-consistent in the hybrid from the ground state's magnetic order, with atoms held and without spin–orbit coupling. The less a crystal screens, the more exact exchange it needs. In our tests against 125 nonmagnetic solids' measured gaps, HSE06 was mostly nearer where PBE0 gave under 5 eV, which averaged 0.5 too wide. PBE0 was nearer above. Beyond 6.5 eV both fell short. The DFT code gives the levels and the moments, and our own scripts find the band edges among them."}, "notes": ["The DFT code calculated the crystal as relaxed in r²SCAN, with no atom moved, in r²SCAN0, which has 25% exact exchange at every range, with the rest of exchange and correlation from r²SCAN."], "values": {"band_gap_by_r²SCAN0_in_eV": 7.74}, "structure": {"cell": {"a": 5.296, "c": 14.602}, "sites": [["In", "6b", 0, 0, 0], ["F", "18e", 0.3671, 0, 0.25]], "relaxed_in": "r²SCAN", "starting_structure": "a measured one from the Crystallography Open Database"}, "notes_on_the_results": {"notes": ["Band gap (r²SCAN0): 7.74 eV, indirect, from the zone-boundary point k = (0, 0.5, 1) to Γ. The least direct gap is 7.76 eV, at Γ. r²SCAN's own gap is 5.13 eV, and its least direct gap is 5.18 eV. Here k is in the reciprocal axes of the conventional cell."]}, "run_times": {"this_calculation": ["r²SCAN0 single point with band energies (8 atoms, 50 k-points, bands at 3 k-points): 9 s on 16 vCPUs (AMD EPYC)."]}}